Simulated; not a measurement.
{"formula": "Sm2MnTiO6", "space_group": "P2_1/c", "property": "electric field gradients and quadrupole couplings", "method": {"name": "r²SCAN+U (U = 1.7 eV on Mn and 1.4 eV on Ti)", "program": "our DFT code", "known_error": "In our tests on 74 crystals, none a known magnet or with a U, 83 quadrupole couplings lay typically 10% from the measured ones, but small ones can be far off, and in four salts with nearly degenerate d orbitals Fe's Mössbauer splittings were mostly 1.6 to 3 times too large."}, "notes": ["The gradients are for atoms at rest. Vzz is the tensor's principal value of largest size. A coupling is the size of eQVzz/h, for the isotope's tabulated quadrupole moment Q (Stone, IAEA, INDC(NDS)-0833, 2021). A site's number counts its element's sites in the structure's order.", "The gradients are those of the magnetic state, whose order, uneven filling of the orbitals or slight distortion can give a site a gradient or an asymmetry that the structure's symmetry forbids. Where it makes a site's atoms differ, the largest is given. An NQR line leaves out the hyperfine field of that order, which would split it.", "Any hyperfine field from the 4f moments of Sm is left out.", "The remaining notes are on the crystal's structure and ground state.", "Sm is calculated as trivalent, with its 4f electrons held in the core, so their moment and levels are left out. Its PAW file is pslibrary's, regenerated with an added f projector that was set by agreement with VASP.", "Sm's empty 4f level may really lie below the conduction band, and narrow the gap.", "In our tests on oxides of divalent Mn or Ni, the gap in r²SCAN with a U was mostly too narrow, by up to 1.8 eV.", "r²SCAN+U can choose the wrong magnetic order, or give one to a crystal that really has none."], "caution": "Some of these results are doubtful; see the notes after them.", "values": {"sites": {"Sm": {"Vzz_1e21_V_per_m2": null}, "Mn": {"Vzz_1e21_V_per_m2": 0.88, "asymmetry": 0.91, "Vzz_axis": "at 74° to its shortest bond (to O)", "isotope": "55Mn", "quadrupole_coupling_size_MHz": 7.01, "highest_NQR_line_MHz": 1.88}, "Ti": {"Vzz_1e21_V_per_m2": 1.33, "asymmetry": 0.77, "isotope": "49Ti", "quadrupole_coupling_size_MHz": 7.94, "highest_NQR_line_MHz": 1.59}, "O1": {"Vzz_1e21_V_per_m2": -2.14, "asymmetry": 0.19, "isotope": "17O", "quadrupole_coupling_size_MHz": 1.33, "highest_NQR_line_MHz": 0.395}, "O2": {"Vzz_1e21_V_per_m2": -2.35, "asymmetry": 0.48, "isotope": "17O", "quadrupole_coupling_size_MHz": 1.45, "highest_NQR_line_MHz": 0.419}, "O3": {"Vzz_1e21_V_per_m2": 1.69, "asymmetry": 0.55, "isotope": "17O", "quadrupole_coupling_size_MHz": 1.04, "highest_NQR_line_MHz": 0.298}}}, "structure": {"cell": {"a": 5.429, "b": 5.737, "c": 9.486, "beta": 124.56}, "sites": [["Sm", "4e", 0.2307, 0.0645, 0.7482], ["Mn", "2a", 0, 0, 0], ["Ti", "2d", 0.5, 0, 0.5], ["O", "4e", 0.1539, 0.1846, 0.447], ["O", "4e", 0.2577, 0.7108, 0.4389], ["O", "4e", 0.3722, 0.0416, 0.2617]], "relaxed_in": "r²SCAN+U (U = 1.7 eV on Mn and 1.4 eV on Ti)", "starting_structure": "a measured one from the Crystallography Open Database"}, "ground_state": {"method": "r²SCAN+U", "program": "our DFT code", "energy_above_hull_meV_per_atom": 0, "magnetic_order_without_4f_moments": "antiferromagnetic"}, "notes_on_the_results": {"notes": ["In 10²¹ V/m², Vzz comes out as −14.2 (asymmetry 0.43) at Sm. That isn't given as a value, since the 4f electrons are frozen as a round shell, which leaves out their own gradient.", "By Löwdin's projections, Mn's d orbitals hold 5.24 electrons, and dxy + dx²−y² − (dxz + dyz)/2 − dz² is +0.01, with z along the axis of Vzz. These counts move charge from anions to cations, so they compare only between sites with like neighbours, and to about 0.03 electron. A positive imbalance makes Vzz more positive, but uneven p orbitals, which aren't counted, often outweigh it.", "Where the asymmetry is near 1, Vzz's sign and axis say little."]}, "run_times": {"this_property": ["Our DFT code, r²SCAN+U single point with electric field gradients (40 atoms, 96 k-points, spin-polarised): 71 s on 16 vCPUs (AMD EPYC).", "Our DFT code, r²SCAN+U single point (40 atoms, 96 k-points, spin-polarised): 94 s on 16 vCPUs (AMD EPYC).", "Together these used 44 vCPU-minutes."]}}